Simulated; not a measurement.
{"title": "Diffusion of Ga through V₂AlC, by Al vacancies", "series": ["Ga in conducting carbides, on a metal's site", "Guests in V₂AlC, on the Al site"], "method": "Plane-wave PAW DFT in our DFT code, in a neutral periodic cell of the ideal crystal, of fixed size, at 0 K, with no zero-point energy or spin–orbit coupling. The learned potential PET-OMat-S 1.0 proposed starting structures, and gives none of the values. r²SCAN relaxed them with quicker settings: a 2×2×2 k-mesh, a smearing of 0.2 eV, coarser grids, larger cores for a host's late metals, and plane waves that fade out around 390 eV. r²SCAN's energies are single points at those structures, on a 6×6×5 mesh (interpolated from a coarser one) with that cutoff at 390 eV and a search for lower electronic and magnetic states, and are extrapolated from a smearing of 0.1 eV to none. PBEsol, RPBE and optB86b-vdW gave single points on the coarse mesh, with spin only where r²SCAN has moments and with those structures stretched to each one's own lattice, and take r²SCAN's correction for the mesh.", "search": "The potential found 7 forms and tried 30 paths between them. r²SCAN then made 8 relaxations, screened the saddles that could matter by single points, and made 4 climbing-image elastic bands, from bent starts. No saddle's vibrations were calculated. The search allows one vacancy, within 5.7 Å of the guest, and at most one host atom on a wrong site, so it leaves out clusters of vacancies. This is diffusion through the perfect lattice, while in a real film grain boundaries are often much faster.", "definitions": "The migration barrier is the highest saddle of the lowest path found on which the guest can travel without end, over the defect's lowest form. The pair has to travel as a whole, so the vacancy must also get round the guest, or leave it and come back. A binding energy is positive where the two attract. The activation energies are the highest saddle over the lone guest on its site, with and without the cost of making the vacancy, and hold at low temperature while few guests are paired. But where a vacancy costs less than the binding energy, most guests on these sites are paired in equilibrium, so the one with equilibrium vacancies counts from the pair, and equals the migration barrier. Clusters aren't allowed for. A guest that prefers another sort of site has to pay that difference too. A removed host atom joins its own pure element (body-centred cubic V; face-centred cubic Al; diamond), so energies for different sites aren't for one equilibrium. A relaxation volume is by how much the defect would swell the crystal at a fixed shape (which the bulk modulus also assumes), and directions are on the conventional cell's three axes.", "known_errors": "Against measurements, the main method's activation energies with equilibrium vacancies, taken at a pure element's chemical potential or midway between the two and not at these records' narrower limits, were 51% off on average (2.25 eV, and at worst 101% too high, for Mo in MoSi₂) for 10 cases in TiC, ZrC, NbC, NiAl, MoSi₂, TiSi₂, CoSi₂ and TiN, and 9 were too high. That misses our mark for the values. The other functionals erred alike. The cell's size and the search's limits explain a part. The rest, which wasn't tested, is probably that real samples are off stoichiometry, and diffuse by clusters of defects or along boundaries. So diffusion in a real film may be many decades faster. The barrier wasn't checked apart from the other terms. In tests, a final mesh 1.6 times as dense moved 9 barriers by 0.01 eV on average (0.4% of their size, and 0.03 eV at most), and 21 vacancies' formation energies by 0.03 eV on average (1.4% of their size, and 0.13 eV at most). Cells of twice the size moved 14 barriers by 0.09 eV on average (3.0% of their size, and 0.39 eV at most), and 12 vacancies' formation energies by 0.07 eV on average (2.3% of their size, and 0.29 eV at most). VASP in our DFT code's place moved 7 barriers by 0.01 eV on average (0.3% of their size, and 0.02 eV at most), and 4 vacancies' formation energies by 0.01 eV on average (0.3% of their size, and 0.02 eV at most). The search can miss a lower path or form. Of 53 routes that a test searched again, twice as hard and with other potentials, 4 ended with a saddle or a resting form over 0.1 eV lower, and 2 with one that much higher, by up to 23% of the barrier. Binding energies are less sure in proportion. The denser mesh moved 7 of them by 0.03 eV on average (9% of their size, and 0.06 eV at most), and the larger cells moved 10 by 0.04 eV (10%, and 0.14 eV at most).", "host": {"name": "V₂AlC", "structure": "layered MAX phase", "space_group": "P6_3/mmc (194)", "r²SCAN lattice constants, Å": [2.886, 2.886, 13.119], "r²SCAN bulk modulus, GPa": 185, "supercell": "128 sites, at least 11.54 Å from their images", "formation energy, eV per atom": {"r²SCAN": -0.62, "PBEsol": -0.58, "RPBE": -0.56, "optB86b-vdW": -0.57}}, "values": {"migration barrier, eV": {"r²SCAN": 0.84, "PBEsol": 0.79, "RPBE": 0.73, "optB86b-vdW": 0.74}, "vacancy's formation energy, eV": {"against pure Al": {"r²SCAN": 2.98, "PBEsol": 2.94, "RPBE": 2.66, "optB86b-vdW": 2.86}}, "activation energy with equilibrium vacancies, eV": {"against pure Al": {"r²SCAN": 3.74, "PBEsol": 3.67, "RPBE": 3.33, "optB86b-vdW": 3.54}}, "binding energy of the lowest pair, eV": {"r²SCAN": 0.08, "PBEsol": 0.06, "RPBE": 0.07, "optB86b-vdW": 0.06}, "activation energy at a fixed concentration of vacancies, eV": {"r²SCAN": 0.76, "PBEsol": 0.73, "RPBE": 0.67, "optB86b-vdW": 0.68}, "r²SCAN binding energy of a pair 5.0 Å apart, eV": 0.02, "the path's highest hop that moves the guest": {"in which": "the guest moves 2.67 Å", "its top over the lowest pair, eV": {"r²SCAN": 0.64, "PBEsol": 0.64, "RPBE": 0.58, "optB86b-vdW": 0.6}}, "directions": "That barrier is for travel within the (0 0 1) plane or any equivalent. No way in all three dimensions was established. A vacancy that goes further than 5.7 Å from the guest wasn't tried, and might open more directions at that barrier.", "agreement": "r²SCAN, PBEsol, RPBE and optB86b-vdW put the migration barrier from 0.73 to 0.84 eV, a spread of 13% of r²SCAN's value."}, "rates": {"about": "Each is log₁₀ of a rate in s⁻¹, as ν exp(−E/kT) with that functional's energy. ν is 4.5 THz, the frequency in a sine-shaped well of the limiting hop's r²SCAN height, length and mass. That leaves out the entropy and the number of equivalent hops, which can add two or more decades, and an error of 0.1 eV is 0.75 decades at 400 °C.", "one pair's passages over the highest saddle": {"100 °C": {"r²SCAN": 1.4, "PBEsol": 2.0, "RPBE": 2.7, "optB86b-vdW": 2.6}, "400 °C": {"r²SCAN": 6.4, "PBEsol": 6.8, "RPBE": 7.1, "optB86b-vdW": 7.1}, "800 °C": {"r²SCAN": 8.7, "PBEsol": 9.0, "RPBE": 9.2, "optB86b-vdW": 9.2}}}, "the lowest form, in r²SCAN": {"form": "The guest is on a site of Al, 0.11 Å from its centre. Empty site: Al (2.8 Å from the guest).", "guest's nearest atoms' distances, Å": {"V": [2.67, 2.67, 2.72, 2.72, 2.77, 2.77], "Al": [2.8, 2.81, 2.94, 2.94, 3.0]}, "guest's moment, μB": 0.0, "relaxation volume, Å³": -1.5, "atoms around the guest (x y z from it, Å)": "V 1.33 0.82 2.16; V 1.33 0.82 -2.16; V -0.11 -1.67 -2.15; V -0.11 -1.67 2.15; V -1.56 0.82 2.14; V -1.56 0.82 -2.14; Al 1.37 2.44 0.00; Al 1.38 -2.45 0.00; Al -1.55 2.50 0.00; Al -1.54 -2.50 0.00; Al -3.00 -0.02 0.00"}, "the highest saddle, in r²SCAN": {"on a hop in which": "an atom of Al moves 2.74 Å", "that atom's nearest atoms' distances, Å": {"Al": [2.49, 2.69], "V": [2.52, 2.52, 2.88, 2.89, 2.92, 2.93]}, "guest's nearest atoms' distances, Å": {"V": [2.68, 2.68, 2.71, 2.71, 2.76, 2.76], "Al": [2.83, 2.89, 2.92, 2.97, 2.98]}, "guest's moment, μB": 0.0, "relaxation volume, Å³": 0.5, "atoms around the guest (x y z from it, Å)": "V 1.39 0.86 -2.12; V 1.39 0.86 2.13; V -0.07 -1.65 -2.14; V -0.07 -1.65 2.14; V -1.52 0.85 -2.14; V -1.52 0.85 2.14; Al 1.41 -2.45 0.00; Al 1.15 2.65 0.00; Al -1.51 -2.50 0.00; Al -2.97 0.00 0.00; Al -1.59 2.52 0.00"}, "path": {"about": "Energies here are r²SCAN's with the quicker settings, over form A, which is the lowest with the final ones. These hops can be repeated without end, and each round advances the guest by 2.5 Å along [1 -1 0] on average.", "forms": {"A": {"energy, eV": 0.0, "form": "The guest is on a site of Al, 0.11 Å from its centre. Empty site: Al (2.8 Å from the guest)."}, "B": {"energy, eV": 0.07, "form": "The guest is on a site of Al, 0.02 Å from its centre. Empty site: Al (5.0 Å from the guest)."}}, "hops": [{"from": "A", "to": "B", "in which": "an atom of Al moves 2.74 Å", "top, eV": 0.84}, {"from": "B", "to": "A", "in which": "an atom of Al moves 2.74 Å", "top, eV": 0.84}, {"from": "A", "to": "A", "in which": "an atom of Al moves 2.74 Å", "top, eV": 0.81}, {"from": "A", "to": "A", "in which": "the guest moves 2.67 Å", "top, eV": 0.64}]}, "run_times": ["r²SCAN relaxation of the perfect supercell, in our DFT code (128 atoms): 65 s on 16 vCPUs (AMD EPYC).", "r²SCAN single points at the full cutoff, on the fine mesh with a search for lower electronic states, and on the coarse mesh, in our DFT code, 2 runs (127 to 128 atoms): 809 to 1,558 s each on 16 vCPUs (AMD EPYC).", "single points in PBEsol, RPBE, optB86b-vdW, in our DFT code, 2 runs (127 to 128 atoms): 161 to 207 s each on 8 vCPUs (AMD EPYC).", "relaxations of a reference crystal or molecule in each functional, in our DFT code, 10 runs (1 to 8 atoms): 4 to 217 s each on 8 vCPUs (AMD EPYC, Intel Xeon).", "a search for forms and paths with the learned potential PET-OMat-S 1.0, which only proposes structures (127 atoms): 451 s on 8 vCPUs (AMD EPYC).", "a stretch of the search for the lowest path, which is many r²SCAN relaxations and elastic bands, in our DFT code (127 atoms): 77 s on one H100.", "r²SCAN single points at the full cutoff, on the fine mesh with a search for lower electronic states, and on the coarse mesh, in our DFT code, 7 runs (127 to 128 atoms): 33 to 57 s each on one H100.", "single points in PBEsol, RPBE, optB86b-vdW, in our DFT code, 2 runs (127 to 128 atoms): 11 to 49 s each on one H100.", "a search for single sites' forms with the learned potential PET-OMat-S 1.0, which only proposes structures, 2 runs (127 to 128 atoms): 40 to 288 s each on 4 vCPUs (AMD EPYC, Intel Xeon).", "r²SCAN relaxations of one site, in our DFT code, 2 runs (127 to 128 atoms): 85 to 174 s each on 8 vCPUs (AMD EPYC, AMD EPYC 9755)."]}